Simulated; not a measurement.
{"series": "W in the voids of amorphous mononitrides", "what_changes": "the metal", "about": "These values are gathered from the members' own records, and the series may have further members that aren't given here. A pair of members is compared in the methods that have both. The methods disagree on it if two put it in opposite orders, each by more than any stated margin, and it's otherwise too close to tell if one is within that margin. Signs are counted likewise. A percentage is null where the mean size is within the margin. Agreement between methods doesn't show that they're right.", "quantities": [{"quantity": "the mean solution energy of an extra atom that was put into a void, against its element, in eV", "methods_and_checks": ["Plane-wave PAW DFT, on paths that a learned potential proposed, in cells of 100 to 120 atoms that learned potentials quenched. The other methods are single points on them, and PBEsol's and RPBE's are scaled to their own volumes. This missed its check. It rests on three loose measurements of Cu's activation energy, with a mark of 25% on average. The last probably includes the energy of solution, and our mean top over the element is 58% under it. We found no value that we could use for amorphous Ta–N, Ta–Si–N, Ti–Si–N, W–N or a carbide. In 32 scored cases in metallic glasses the same barrier was on average 53% off, and too low in all. So these single hops' barriers and rates shouldn't be taken for those of long-range diffusion. No solution energy was checked. Sites differ, so in nitrides and carbides a case's mean solution energy has a standard error of about 0.24 eV (34% of its typical size), and its mean barrier one of 0.23 eV (18%). In other hosts those are 0.16 eV (26%) and 0.18 eV (16%)."], "members": [{"member": "amorphous TiN", "note": "Its record has doubts on 2 of 4 places.", "r²SCAN": 1.52, "PBEsol": 0.93, "RPBE": 1.48}, {"member": "amorphous VN"}, {"member": "amorphous NbN", "note": "In 1 of 6 places it took a host atom's site. Its record has doubts on 4 of 6 places.", "PBEsol": 0.77, "RPBE": 1.31}, {"member": "amorphous MoN"}, {"member": "amorphous TaN", "note": "Its record has doubts on 4 of 6 places.", "r²SCAN": 1.32, "PBEsol": 0.78, "RPBE": 1.35}, {"member": "amorphous WN", "r²SCAN": 0.59, "PBEsol": 0.14, "RPBE": 0.8}]}, {"quantity": "the mean barrier of the lowest single hop that was found from where it came to rest, in eV", "methods_and_checks": ["Plane-wave PAW DFT, on paths that a learned potential proposed, in cells of 100 to 120 atoms that learned potentials quenched. The other methods are single points on them, and PBEsol's and RPBE's are scaled to their own volumes. This missed its check. It rests on three loose measurements of Cu's activation energy, with a mark of 25% on average. The last probably includes the energy of solution, and our mean top over the element is 58% under it. We found no value that we could use for amorphous Ta–N, Ta–Si–N, Ti–Si–N, W–N or a carbide. In 32 scored cases in metallic glasses the same barrier was on average 53% off, and too low in all. So these single hops' barriers and rates shouldn't be taken for those of long-range diffusion. No solution energy was checked. Sites differ, so in nitrides and carbides a case's mean solution energy has a standard error of about 0.24 eV (34% of its typical size), and its mean barrier one of 0.23 eV (18%). In other hosts those are 0.16 eV (26%) and 0.18 eV (16%)."], "members": [{"member": "amorphous TiN", "note": "Its record has doubts on 2 of 4 places.", "r²SCAN": 2.36, "PBEsol": 2.38, "RPBE": 2.17}, {"member": "amorphous VN"}, {"member": "amorphous NbN", "note": "In 1 of 6 places it took a host atom's site. Its record has doubts on 4 of 6 places.", "r²SCAN": 1.97, "PBEsol": 2.0, "RPBE": 1.79}, {"member": "amorphous MoN", "note": "Its record has doubts on 1 of 6 places.", "r²SCAN": 1.23, "PBEsol": 1.27, "RPBE": 1.07}, {"member": "amorphous TaN", "note": "Its record has doubts on 4 of 6 places.", "r²SCAN": 1.94, "PBEsol": 1.91, "RPBE": 1.83}, {"member": "amorphous WN", "r²SCAN": 1.53, "PBEsol": 1.38, "RPBE": 1.41}]}, {"quantity": "the mean energy at that hop's top, against the guest's element, in eV", "methods_and_checks": ["Plane-wave PAW DFT, on paths that a learned potential proposed, in cells of 100 to 120 atoms that learned potentials quenched. The other methods are single points on them, and PBEsol's and RPBE's are scaled to their own volumes. This missed its check. It rests on three loose measurements of Cu's activation energy, with a mark of 25% on average. The last probably includes the energy of solution, and our mean top over the element is 58% under it. We found no value that we could use for amorphous Ta–N, Ta–Si–N, Ti–Si–N, W–N or a carbide. In 32 scored cases in metallic glasses the same barrier was on average 53% off, and too low in all. So these single hops' barriers and rates shouldn't be taken for those of long-range diffusion. No solution energy was checked. Sites differ, so in nitrides and carbides a case's mean solution energy has a standard error of about 0.24 eV (34% of its typical size), and its mean barrier one of 0.23 eV (18%). In other hosts those are 0.16 eV (26%) and 0.18 eV (16%)."], "members": [{"member": "amorphous TiN", "note": "Its record has doubts on 2 of 4 places.", "r²SCAN": 3.88, "PBEsol": 3.31, "RPBE": 3.66}, {"member": "amorphous VN"}, {"member": "amorphous NbN", "note": "In 1 of 6 places it took a host atom's site. Its record has doubts on 4 of 6 places.", "r²SCAN": 3.26, "PBEsol": 2.78, "RPBE": 3.1}, {"member": "amorphous MoN"}, {"member": "amorphous TaN", "note": "Its record has doubts on 4 of 6 places.", "r²SCAN": 3.25, "PBEsol": 2.7, "RPBE": 3.18}, {"member": "amorphous WN", "r²SCAN": 2.13, "PBEsol": 1.52, "RPBE": 2.21}]}]}